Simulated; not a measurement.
{"material": "amorphous Be₀.₅Lu₀.₅O₁.₀₇N₀.₁₂ on GaN", "family": "amorphous insulators on GaN and silicon carbide", "design": {"channel": "GaN", "host": "Lu", "guest": "Be", "share": 0.5, "nitrogen": 0.1}, "what": "one cell of amorphous Be₀.₅Lu₀.₅O₁.₀₇N₀.₁₂", "formula": "Be27Lu27N7O57", "method": "Quenched from the melt with the learned potential PET-MAD, which also gave the vibrations, and relaxed with its cell in r²SCAN (our DFT code). The gap with vibrations is from one snapshot, so its difference from the gap at rest is noisy. A gap is at Γ. It passes over one filled level for every 20 anions, and up to as many empty ones that are spread over fewer than ten atoms. The optical permittivity is from r²SCAN in VASP.", "check_against_measurements": {"summary": "Barriers for holes were compared with 18 photoemission values from three groups, mostly of simple oxides on GaN. A change of insulator within one group's values was 0.63 eV off, against 1.03 eV for predicting no change, but among the metal oxides alone it was hardly better than predicting no change. Barriers for electrons failed the same check (1.6 eV off, no better than no change), and oxynitrides, the interface's own dipole and the other properties are unchecked.", "properties": {"barrier for holes": {"bar": "missed, with an error in a change of 0.63 eV, where 0.5 was allowed and predicting no change gives 1.03", "least_change_taken_as_resolved": "0.65 eV"}}, "failed": {"barrier for electrons": "an error in a change of 1.63 eV, against a bar of 0.50 and 1.60 for predicting no change"}}, "known_limit": "Against 12 measured cases on GaN and SiC, ten of this method's conduction edges were within about 0.8 eV, as often high as low. MgO's was about 3 eV too low, and that of an oxide of Al and Ti 1.5 eV too high. So a change in the barrier for electrons between insulators was no better than predicting none.", "caveats": ["By our own rule, a cell is partly crystallised if its cations' strongest Bragg peak is over half a perfect crystal's. Glassy ones have 0.15 to 0.4 of it, and some lie between.", "The hybrid's gaps of these glasses can miss those of real films by about 2 eV either way. Silica's is 9.9 eV against a measured 8.9 (Afanas'ev and Stesmans, 2000), and MgO's barriers on GaN are 2.3 eV for holes and 0.1 for electrons, against a measured 1.2 and 2.8 (Supardan and colleagues, 2019)."], "quench_ps": 15.3, "partly_crystallised": false, "density_g_cm3": 7.383, "optical_permittivity_zz": 3.605, "gap_ev": {"r2scan": 3.454, "hse06": 4.337, "dielectric_dependent_pbe0": 5.295, "dielectric_dependent_pbe0_with_vibrations": 5.179}, "cations": {"Be": {"anions_around": 3.37, "median_bond_angstrom": 1.614}, "Lu": {"anions_around": 6.444, "median_bond_angstrom": 2.265}}, "largest_force_left_ev_angstrom": 0.027, "structure_from_learned_potential": {"lattice_angstrom": [[11.033, 0.0, 0.0], [0.0, 11.033, 0.0], [0.0, 0.0, 11.033]], "sites_fractional": [["O", 0.3419, 0.9679, 0.3633], ["Be", 0.0075, 0.6269, 0.4688], ["O", 0.5913, 0.2874, 0.9352], ["O", 0.2092, 0.1957, 0.1859], ["Be", 0.8687, 0.773, 0.5785], ["O", 0.3814, 0.6449, 0.9186], ["Be", 0.877, 0.2109, 0.0264], ["Lu", 0.2551, 0.9809, 0.1707], ["O", 0.613, 0.9958, 0.2968], ["Be", 0.3365, 0.2313, 0.137], ["Lu", 0.6219, 0.3589, 0.5313], ["O", 0.2573, 0.7526, 0.7355], ["N", 0.8762, 0.9197, 0.5812], ["Lu", 0.7128, 0.0215, 0.4912], ["O", 0.5019, 0.8018, 0.7803], ["O", 0.3123, 0.9305, 0.9724], ["O", 0.0098, 0.4843, 0.1551], ["O", 0.7002, 0.7911, 0.0551], ["Be", 0.2251, 0.0032, 0.6526], ["Be", 0.7317, 0.6475, 0.4504], ["O", 0.1486, 0.559, 0.9182], ["O", 0.4546, 0.5892, 0.7025], ["O", 0.4312, 0.7094, 0.4644], ["O", 0.8546, 0.8552, 0.8144], ["O", 0.1616, 0.0124, 0.7796], ["Be", 0.9902, 0.0523, 0.1409], ["Lu", 0.0145, 0.0044, 0.4292], ["Lu", 0.7499, 0.9525, 0.9497], ["Be", 0.3191, 0.4539, 0.2307], ["Be", 0.7379, 0.6313, 0.0288], ["O", 0.8431, 0.0192, 0.3433], ["Lu", 0.0979, 0.6445, 0.2215], ["O", 0.4212, 0.3966, 0.5615], ["Be", 0.9051, 0.73, 0.875], ["Lu", 0.5133, 0.779, 0.9921], ["Lu", 0.1202, 0.5908, 0.7284], ["O", 0.1108, 0.7014, 0.401], ["Be", 0.806, 0.9365, 0.7098], ["O", 0.1665, 0.257, 0.6805], ["Lu", 0.2851, 0.4441, 0.9825], ["O", 0.826, 0.4077, 0.5449], ["O", 0.7043, 0.7486, 0.3422], ["O", 0.4086, 0.7992, 0.1665], ["Lu", 0.546, 0.4845, 0.8532], ["O", 0.1307, 0.8004, 0.1131], ["Lu", 0.5229, 0.1783, 0.2925], ["O", 0.7546, 0.1305, 0.0155], ["Be", 0.4302, 0.0398, 0.9838], ["N", 0.2371, 0.5572, 0.5779], ["Be", 0.6572, 0.2251, 0.0412], ["Be", 0.3827, 0.3488, 0.4192], ["Lu", 0.0011, 0.3081, 0.5867], ["O", 0.9135, 0.1754, 0.6929], ["O", 0.3924, 0.3632, 0.838], ["N", 0.3942, 0.3659, 0.1323], ["Lu", 0.25, 0.7466, 0.5264], ["Be", 0.8202, 0.666, 0.275], ["O", 0.6808, 0.1988, 0.4271], ["O", 0.5985, 0.5777, 0.0143], ["O", 0.992, 0.4508, 0.74], ["O", 0.5624, 0.1969, 0.6675], ["O", 0.7763, 0.5658, 0.1718], ["Be", 0.8884, 0.4626, 0.429], ["Lu", 0.0346, 0.8773, 0.7124], ["O", 0.8711, 0.3864, 0.3092], ["N", 0.8341, 0.6072, 0.9054], ["O", 0.7106, 0.024, 0.7575], ["Lu", 0.9764, 0.4601, 0.9538], ["Lu", 0.0857, 0.32, 0.2846], ["O", 0.9228, 0.7572, 0.224], ["Be", 0.8789, 0.4763, 0.2042], ["Be", 0.3694, 0.5155, 0.6137], ["Be", 0.3905, 0.6989, 0.7802], ["N", 0.8901, 0.292, 0.9115], ["O", 0.5648, 0.9116, 0.5457], ["O", 0.6762, 0.4179, 0.7307], ["Lu", 0.0588, 0.2001, 0.8333], ["O", 0.0393, 0.4749, 0.4563], ["O", 0.4798, 0.5978, 0.2659], ["Be", 0.3548, 0.0638, 0.4677], ["Lu", 0.5142, 0.0062, 0.7401], ["O", 0.0146, 0.1972, 0.4218], ["Be", 0.2166, 0.0151, 0.9112], ["Lu", 0.8231, 0.5364, 0.7072], ["O", 0.9884, 0.6926, 0.6072], ["O", 0.1406, 0.3154, 0.979], ["O", 0.128, 0.0779, 0.9979], ["Lu", 0.5768, 0.4523, 0.179], ["O", 0.1493, 0.9278, 0.5598], ["N", 0.2558, 0.4138, 0.3547], ["O", 0.8675, 0.6065, 0.4034], ["O", 0.9087, 0.9473, 0.0855], ["O", 0.6597, 0.2677, 0.174], ["O", 0.384, 0.1958, 0.4388], ["O", 0.3493, 0.0443, 0.6135], ["Be", 0.4627, 0.2513, 0.8923], ["Be", 0.0054, 0.8598, 0.158], ["Be", 0.1142, 0.2027, 0.0734], ["Lu", 0.5656, 0.727, 0.6112], ["O", 0.0681, 0.9766, 0.2417], ["O", 0.5189, 0.3674, 0.3551], ["O", 0.4128, 0.1079, 0.1176], ["O", 0.5526, 0.9696, 0.9517], ["N", 0.9686, 0.1972, 0.1427], ["O", 0.0441, 0.7498, 0.8528], ["O", 0.4026, 0.128, 0.8645], ["Be", 0.3825, 0.6628, 0.192], ["Be", 0.5022, 0.5974, 0.4013], ["O", 0.2739, 0.5813, 0.1566], ["Lu", 0.8189, 0.2062, 0.2813], ["Be", 0.1874, 0.4858, 0.4614], ["Lu", 0.4962, 0.8521, 0.3413], ["Lu", 0.7458, 0.23, 0.7892], ["Lu", 0.3607, 0.2436, 0.6637], ["Lu", 0.7675, 0.8873, 0.2211], ["Lu", 0.2128, 0.7467, 0.947], ["O", 0.616, 0.5642, 0.4749], ["O", 0.7555, 0.6945, 0.5955]]}, "structure_after_r2scan": {"lattice_angstrom": [[11.104, 0.092, -0.122], [0.092, 11.006, -0.137], [-0.122, -0.137, 11.004]], "sites_fractional": [["O", 0.34, 0.9663, 0.3612], ["Be", 0.0094, 0.6232, 0.4694], ["O", 0.5886, 0.296, 0.9405], ["O", 0.2076, 0.1931, 0.1845], ["Be", 0.8713, 0.7714, 0.5781], ["O", 0.3827, 0.6456, 0.9166], ["Be", 0.878, 0.216, 0.024], ["Lu", 0.2531, 0.9799, 0.1726], ["O", 0.6093, 0.991, 0.3008], ["Be", 0.3334, 0.2279, 0.1369], ["Lu", 0.624, 0.3606, 0.5314], ["O", 0.2548, 0.7536, 0.7363], ["N", 0.8795, 0.9182, 0.5812], ["Lu", 0.7112, 0.0199, 0.4966], ["O", 0.4982, 0.8047, 0.7815], ["O", 0.3108, 0.9323, 0.9738], ["O", 0.0106, 0.4817, 0.1589], ["O", 0.6989, 0.7913, 0.0547], ["Be", 0.2248, 0.0064, 0.6502], ["Be", 0.733, 0.648, 0.4516], ["O", 0.148, 0.5594, 0.9222], ["O", 0.4563, 0.5915, 0.7004], ["O", 0.4303, 0.7065, 0.4641], ["O", 0.8618, 0.8606, 0.8162], ["O", 0.1646, 0.0159, 0.777], ["Be", 0.9854, 0.052, 0.1412], ["Lu", 0.0132, 0.0036, 0.4303], ["Lu", 0.7487, 0.9503, 0.9483], ["Be", 0.3175, 0.4505, 0.2296], ["Be", 0.7384, 0.6337, 0.0286], ["O", 0.8404, 0.0177, 0.3475], ["Lu", 0.0997, 0.6437, 0.2196], ["O", 0.4241, 0.3977, 0.5589], ["Be", 0.9095, 0.7355, 0.8753], ["Lu", 0.5124, 0.7811, 0.9922], ["Lu", 0.1198, 0.5881, 0.7289], ["O", 0.1128, 0.6931, 0.4021], ["Be", 0.8121, 0.9371, 0.7094], ["O", 0.1653, 0.2544, 0.6779], ["Lu", 0.284, 0.4401, 0.9817], ["O", 0.825, 0.4112, 0.5418], ["O", 0.706, 0.748, 0.3443], ["O", 0.4045, 0.7968, 0.1643], ["Lu", 0.545, 0.4856, 0.8508], ["O", 0.128, 0.8009, 0.1151], ["Lu", 0.5233, 0.1746, 0.2912], ["O", 0.7572, 0.1366, 0.9941], ["Be", 0.4296, 0.0416, 0.986], ["N", 0.2376, 0.5536, 0.581], ["Be", 0.6585, 0.2241, 0.038], ["Be", 0.3849, 0.3503, 0.4171], ["Lu", 0.998, 0.3088, 0.5862], ["O", 0.9106, 0.1794, 0.6923], ["O", 0.3914, 0.3651, 0.8342], ["N", 0.3922, 0.3611, 0.1316], ["Lu", 0.2512, 0.7427, 0.5291], ["Be", 0.8231, 0.6662, 0.2766], ["O", 0.6828, 0.1981, 0.4308], ["O", 0.6, 0.5782, 0.013], ["O", 0.992, 0.45, 0.7404], ["O", 0.5586, 0.1973, 0.673], ["O", 0.7801, 0.5679, 0.169], ["Be", 0.8874, 0.4637, 0.4284], ["Lu", 0.0403, 0.8754, 0.7121], ["O", 0.8689, 0.3884, 0.3069], ["N", 0.8356, 0.6152, 0.9048], ["O", 0.7098, 0.0208, 0.7516], ["Lu", 0.9758, 0.4668, 0.9553], ["Lu", 0.0846, 0.3201, 0.2851], ["O", 0.9242, 0.7587, 0.2293], ["Be", 0.8794, 0.4757, 0.2027], ["Be", 0.3716, 0.5159, 0.6133], ["Be", 0.3895, 0.7008, 0.7798], ["N", 0.8927, 0.2992, 0.9129], ["O", 0.5626, 0.9103, 0.5453], ["O", 0.6785, 0.4184, 0.7314], ["Lu", 0.06, 0.2029, 0.8321], ["O", 0.0397, 0.4697, 0.4583], ["O", 0.4858, 0.5985, 0.2627], ["Be", 0.3546, 0.064, 0.4658], ["Lu", 0.5136, 0.0091, 0.7406], ["O", 0.0104, 0.1971, 0.4188], ["Be", 0.2143, 0.0151, 0.9107], ["Lu", 0.8221, 0.5378, 0.7088], ["O", 0.9909, 0.6909, 0.6063], ["O", 0.1413, 0.3137, 0.9819], ["O", 0.1205, 0.0764, 0.9933], ["Lu", 0.5742, 0.4453, 0.1735], ["O", 0.1505, 0.9264, 0.5581], ["N", 0.2561, 0.4142, 0.3527], ["O", 0.8696, 0.6076, 0.405], ["O", 0.9015, 0.947, 0.0896], ["O", 0.6608, 0.2577, 0.1741], ["O", 0.3858, 0.1954, 0.4367], ["O", 0.3475, 0.0471, 0.6108], ["Be", 0.4627, 0.2545, 0.8922], ["Be", 0.0026, 0.8606, 0.162], ["Be", 0.1103, 0.2005, 0.0729], ["Lu", 0.5662, 0.7283, 0.6129], ["O", 0.0658, 0.979, 0.2423], ["O", 0.5196, 0.3674, 0.3533], ["O", 0.4109, 0.1046, 0.1227], ["O", 0.5531, 0.9718, 0.9555], ["N", 0.9656, 0.197, 0.1426], ["O", 0.0469, 0.7499, 0.853], ["O", 0.4039, 0.1304, 0.8698], ["Be", 0.3847, 0.6602, 0.1895], ["Be", 0.5043, 0.5955, 0.3996], ["O", 0.2759, 0.5794, 0.1564], ["Lu", 0.8223, 0.2059, 0.2882], ["Be", 0.1877, 0.4833, 0.4618], ["Lu", 0.4944, 0.8482, 0.3423], ["Lu", 0.7476, 0.2285, 0.7937], ["Lu", 0.3603, 0.2478, 0.6583], ["Lu", 0.7638, 0.8844, 0.2244], ["Lu", 0.2142, 0.7463, 0.9506], ["O", 0.6187, 0.5653, 0.4748], ["O", 0.7571, 0.6975, 0.5972]]}, "run_times": ["r²SCAN and HSE06 on the channel's crystal in our DFT code (4 atoms): 11 s on 16 vCPUs (Intel Xeon).", "melt, quench and vibrations of the glass with PET-MAD, 6 runs (118 atoms): 2,245 to 2,839 s each on 4 vCPUs (AMD EPYC).", "r²SCAN relaxation of the glass in our DFT code, 6 runs (118 atoms): 145 to 430 s each on 16 vCPUs (AMD EPYC, Intel Xeon).", "levels of the glass in our DFT code, once with HSE06 and twice with dielectric-dependent PBE0, 6 runs (118 atoms): 361 to 1,123 s each on 16 vCPUs (AMD EPYC, Intel Xeon).", "melt and quench of the insulator on the channel with PET-MAD, 10 runs (299 atoms): 792 to 2,206 s each on 16 vCPUs (AMD EPYC, Intel Xeon).", "r²SCAN relaxation of the stack in our DFT code, 10 runs (389 atoms): 479 to 1,383 s each on 16 vCPUs (AMD EPYC, Intel Xeon)."]}